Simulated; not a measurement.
{"formula": "Co(IO3)2", "space_group": "P2_1", "property": "lattice thermal conductivity", "of": {"temperature_K": 600}, "method": {"name": "the phonons' Boltzmann equation with three-phonon, four-phonon and isotope scattering but none by spins, and wave-like tunnelling between branches, on forces from r²SCAN", "program": "The DFT code, phono3py 4.13 and FourPhonon 1.3, with our own scripts for the force constants", "known_error": "In our test of r²SCAN near 300 K on 7 crystals with such strongly damped phonons, it was typically a factor of 1.4 from the measured value, and mostly too low. None of those was a metal or a magnet, or held hydrogen."}, "notes": ["The crystal is taken as perfectly ordered, and any mixing of its elements on one kind of site, as in a solid solution, would usually lower the conductivity, and greatly if their masses differ widely.", "The conductivity is a mean over directions, for the perfect lattice as it is at 0 K, whether or not that survives to this temperature.", "The force constants were fitted to the forces in 142 randomly displaced supercells, with Born charges found by perturbation theory with PBEsol+U, on the crystal as relaxed in that, with a U of 3.32 eV on Co.", "The forces are those of the ferromagnetic state that was calculated, at 0 K. Heat that the spins carry is left out, and so is their scattering of phonons. That scattering would lower the lattice's part, above all where the spins are disordered. In our test at 300 K, MnF₂, MnO and MnTe, and NiO and Fe₂O₃ with a U, came out at 0.7 to 1.4 times their measured conductivities, but Cr₂O₃ at 3.4 times.", "The strongest bonds set the cubic forces' share, which says little of a loosely held atom.", "The carriers' medians are weighted by the heat that each mode carries, and that of the free path needn't be the product of the other two. These medians follow whichever modes still carry the heat, so more scattering can raise them.", "Branches are counted from the lowest at each wavevector.", "The phonons' mesh has 405 wavevectors, and a listed mode's share of the heat is that of all its equivalent wavevectors together. The modes nearest Γ also stand for the longer waves that the mesh misses, so their shares, and those of the lowest frequencies, depend on the mesh. The four-phonon rates are sampled at random, so the lifetime and share of a mode that is scattered mostly that way can be far off.", "Tunnelling between branches is in the conductivity, and is left out of the shares of the heat and of the medians.", "An element's sites are numbered in the order in which the structure lists them.", "The heat capacity and the diffusivity too are the vibrations' alone.", "Wavevectors q are in the reciprocal axes of the conventional cell.", "The values leave out spin–orbit coupling.", "The remaining notes are on the crystal's structure and ground state.", "r²SCAN can choose the wrong magnetic order, or give one to a crystal that really has none."], "caution": "Some of these results are doubtful; see the notes after them.", "structure": {"cell": {"a": 5.505, "b": 5.097, "c": 9.442, "beta": 90.24}, "sites": [["Co", "2a", 0.2333, 0, 0.246], ["I", "2a", 0.2613, 0.4339, 0.5677], ["I", "2a", 0.2678, 0.9118, 0.9009], ["O", "2a", 0.0164, 0.7681, 0.376], ["O", "2a", 0.088, 0.7144, 0.7772], ["O", "2a", 0.1489, 0.7866, 0.0678], ["O", "2a", 0.3384, 0.2192, 0.4198], ["O", "2a", 0.4491, 0.2245, 0.1047], ["O", "2a", 0.4663, 0.2817, 0.6964]], "relaxed_in": "r²SCAN", "starting_structure": "a calculated one from the Materials Project"}, "values": {"conductivity_W_per_m_K": 1.3, "conductivity_by_axis_W_per_m_K": {"a": 1.5, "b": 0.86, "c": 1.5}, "isotopically_pure_conductivity_W_per_m_K": 1.3, "conductivity_in_100_nm_grains_W_per_m_K": 1.1, "conductivity_by_axis_within_one_100_nm_grain_W_per_m_K": {"a": 1.4, "b": 0.76, "c": 1.3}, "frequency_below_which_heat_is_carried_in_100_nm_grains_cm-1": {"50%": 44, "90%": 120}, "percent_of_heat_by_the_lowest_three_branches_in_100_nm_grains": 70, "lattice_thermal_diffusivity_mm2_per_s": 0.49, "isochoric_heat_capacity_MJ_per_m3_K": 2.61, "heat_carriers": {"median_free_path_nm": 9.0, "median_speed_km_per_s": 2.2, "median_lifetime_ps": 4.0, "percent_of_heat_capacity_that_carries_half_the_heat": 0.72}, "frequency_below_which_heat_is_carried_cm-1": {"50%": 41, "90%": 108}, "percent_of_heat_by_frequency_cm-1": {"0 to 20": 13, "20 to 40": 35, "40 to 60": 23, "60 to 80": 13, "80 to 100": 5, "100 to 120": 2, "120 to 140": 1, "140 to 160": 1, "160 to 180": 1, "180 to 200": 1, "over 200": 5}, "percent_of_heat_by_branch": {"1": 28, "2": 22, "3": 24, "4": 6, "5": 5, "6": 2, "7 to 54": 13}, "modes_that_carry_the_most_heat": [{"branch": 3, "at": "q = (0, 1/9, 0)", "equivalent_wavevectors": 2, "frequency_cm-1": 21, "speed_km_per_s": 2.9, "lifetime_ps": 22, "percent_of_heat": 3.2}, {"branch": 3, "at": "q = (0, 0, 1/5)", "equivalent_wavevectors": 2, "frequency_cm-1": 30, "speed_km_per_s": 4.2, "lifetime_ps": 9.7, "percent_of_heat": 3.0}, {"branch": 3, "at": "q = (1/9, 0, 0)", "equivalent_wavevectors": 2, "frequency_cm-1": 29, "speed_km_per_s": 4.2, "lifetime_ps": 9.4, "percent_of_heat": 2.7}, {"branch": 3, "at": "q = (1/9, 1/9, 0)", "equivalent_wavevectors": 4, "frequency_cm-1": 40, "speed_km_per_s": 3.9, "lifetime_ps": 5.9, "percent_of_heat": 2.7}, {"branch": 3, "at": "q = (0, 1/9, 1/5)", "equivalent_wavevectors": 4, "frequency_cm-1": 44, "speed_km_per_s": 4.1, "lifetime_ps": 5.3, "percent_of_heat": 2.6}, {"branch": 1, "at": "q = (0, 1/9, 1/5)", "equivalent_wavevectors": 4, "frequency_cm-1": 14, "speed_km_per_s": 2.1, "lifetime_ps": 14, "percent_of_heat": 1.9}, {"branch": 1, "at": "q = (1/9, 0, 0)", "equivalent_wavevectors": 2, "frequency_cm-1": 15, "speed_km_per_s": 2.4, "lifetime_ps": 19, "percent_of_heat": 1.8}, {"branch": 2, "at": "q = (0, 0, 1/5)", "equivalent_wavevectors": 2, "frequency_cm-1": 19, "speed_km_per_s": 2.5, "lifetime_ps": 16, "percent_of_heat": 1.7}], "heat_capacity_weighted_anharmonic_linewidth_percent_of_frequency": 6.0, "cubic_forces_at_classical_thermal_displacements_percent_of_harmonic": 23, "four_phonon_percent_of_heat_carrying_phonons_scattering": 16, "tunnelling_percent_of_conductivity": 34}, "ground_state": {"method": "r²SCAN", "program": "dft", "energy_above_hull_meV_per_atom": 17, "magnetic_order": "ferromagnetic"}, "notes_on_the_results": {"notes": ["The conductivity would be 14% higher without four-phonon scattering, and unchanged in the relaxation-time approximation.", "Our own correction for the longest sound waves, which phono3py's mesh samples poorly, gives 10% of the conductivity.", "The grains' walls are taken to scatter every phonon. The conductivity in grains includes 0.44 W/(m K) of tunnelling, which was calculated again with the walls' scattering added to the modes' widths. The values by axis within one grain include tunnelling.", "Tunnelling isn't calculated again for the mean values without four-phonon scattering and with one isotope of each element, but is held at 0.44 W/(m K).", "By the fitted force constants, the lowest optical mode at Γ is 64 cm⁻¹, with 64% of its kinetic energy on I (38% on I1 and 26% on I2) and 33% on O (15% on O4); and the lowest mode of the waves that double the cell, at q = (0, 0, 1/2), is 36 cm⁻¹, moving the atoms mostly along a, with 59% of its kinetic energy on I (44% on I1 and 14% on I2), 24% on O and 17% on Co. Under 40 cm⁻¹ the fit can be off by tens of cm⁻¹, and can hide a weak instability. A mode can be low because its atoms are heavy, so these shares needn't show which atom is held most loosely.", "At 600 K its phonons are strongly damped. Heat then also shifts their frequencies, which is left out, and can change the value by a third or more.", "A separate calculation of its harmonic spectrum, by frozen waves, found no imaginary mode at its own wavevectors.", "The remaining notes are on the crystal's structure and ground state.", "Without a U, the gap in r²SCAN of a compound with moments on an open d shell can be several times too narrow."]}, "run_times": {"this_property": ["Drawing of randomly displaced supercells: 3 s on 4 vCPUs (AMD EPYC).", "r²SCAN single point, 146 runs (spin-polarised): from 28 s (54 atoms, 8 k-points) to 2.9 min (90 atoms, 8 k-points) on 16 vCPUs (AMD EPYC), summing to 3.4 h.", "PBEsol+U single point, 4 runs (18 atoms, spin-polarised): from 14 s (24 k-points, light settings) to 33 s (36 k-points) on 4 vCPUs (AMD EPYC), summing to 85 s.", "PBEsol+U single point (18 atoms, 150 k-points, spin-polarised): 22 s on 16 vCPUs (AMD EPYC).", "PBEsol+U search for the lowest filling of the orbitals, 2 runs (18 atoms, 12 k-points, spin-polarised, light settings): 16 s to 3.0 min each on 4 vCPUs (AMD EPYC).", "PBEsol+U relaxation (18 atoms, 36 k-points, spin-polarised, 8 steps): 30 s on 16 vCPUs (AMD EPYC).", "PBEsol+U single point with band energies, 3 runs (18 atoms, 150 k-points, spin-polarised): from 23 s (bands at 9 k-points) to 36 s (bands at 93 k-points) on 16 vCPUs (AMD EPYC), summing to 90 s.", "PBEsol+U DFPT permittivity and Born charges with their ground state (18 atoms, 60 k-points, 144-point k-mesh for the field's response in a reduced basis, spin-polarised): 4.5 min on 16 vCPUs (AMD EPYC).", "phono3py and FourPhonon, phonon Boltzmann transport with three-phonon scattering and randomly sampled four-phonon processes, after a fit of force constants to given forces (18 atoms, 405 three-phonon q-points): 10 min on 16 vCPUs (AMD EPYC).", "Together these used 60 vCPU-hours."]}}